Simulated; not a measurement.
{"material": "ZnO with Be on 8.33% of the cation sites, as a (0001) film at 0% biaxial strain", "wanted": "its permittivity, stiffness and piezoelectric constants", "series": ["ZnO with 4 X on cation sites, in a cell of 48 formula units, as a film at 0% strain: the element X changes", "ZnO with n Be on cation sites, in a cell of 48 formula units, as a film at 0% strain: the number n changes", "ZnO with 4 Be on cation sites, in a cell of 48 formula units, as a film: the strain changes"], "method": "Plane-wave PAW DFT in our DFT code, at 0 K, in a neutral periodic cell of 48 formula units, Zn44Be4O48, with a smooth cutoff centred at 570 eV (510 in HSE06). Structures were searched with the learned potential PET-MAD, and relaxed on the forces of r²SCAN+rVV10. The cations are in one fixed quasi-random arrangement. The film is a bulk cell with no surfaces, whose plane is held at this strain from the same composition's stress-free wurtzite phase (positive is tensile). Its height is free. Values in r²SCAN, PBEsol and LDA are each relaxed again in that functional, on its own lattice. Gaps are between the last filled and the first empty level on four k-points that include Γ, after a search for lower electronic states, and HSE06's are on the r²SCAN+rVV10 structures. Optical permittivities and Born charges are by perturbation theory, on k-points that our DFT code refines. The ions' harmonic response, the stiffness and the Berry phases are by finite differences on a shifted 2×2×2 k-mesh.", "definitions": "Permittivities are relative and at fixed strain, stiffnesses are at fixed field, and piezoelectric constants are the proper ones. All are those of one domain, with no part from moving walls, hopping defects or a change of phase. Axis 3 is c, from a cation to the anion that it bonds along c, and the tensors are averaged about it. d33f = e33/C33 and e31f = e31 − e33·C13/C33 are a clamped film's, kt² = e33²/(e33² + ε₀·ε33·C33), and the sound speed is the longitudinal one at open circuit. Stiffnesses are the slopes of the stress in the strained state, and C13 is that of σ3. The effective polar frequency is that at which one vibration with all the Born charges' strength would give the ions' part of the permittivity. The shifts are means along axis 3, for a field or a strain along it, and linearity is tested only there. Coordinations are Hoppe's effective ones.", "known_errors": ["Mean errors of r²SCAN+rVV10 against measurements at room temperature, with marks that were set beforehand: undoped wurtzites' stiffness, 5% on 15 values (mark 10%); undoped wurtzites' piezoelectric constants, 17% on 6 values (mark 20%); undoped wurtzites' static permittivity, 8% on 5 values (mark 15%); d33 in wurtzite alloys other than AlScN, 57% on 4 values (mark 30%), which misses; their gain in d33, 37% on 6 changes with doping (mark 50%); wurtzites' optical permittivity, 12% on 11 values (mark 10%) and 37% on 5 changes with doping (mark 50%), which misses.", "For ZnO and its alloys alone, the sizes were off by these amounts: static permittivity +12 to +18% (2 values); constants e +9 to +43% (3 values); constants d +71 to +122% (2 values); stiffness −19 to +14% (5 values); optical permittivity +13 to +20% (7 values).", "Most alloys' measured values are films' or resonators', and laboratories differ by up to about half, so that error may not all be the method's. Strained films, GaN's piezoelectric constants and hosts other than AlN, GaN and ZnO weren't checked against measurements.", "Against denser k-meshes, in three alloys, the semilocal permittivities, stiffnesses and e33 moved by 0.2% at most, and the shears' e by under 2%.", "In 8 polar cells VASP, along our DFT code's patterns of shifts, differed on average by 12.6% in the ions' part of ε33, 1.2% in e33 and 0.3% in C33.", "In 12 nitride alloys, the standard deviation between two or three quasi-random arrangements was 0 to 8% in e33, 1 to 12% in d33f and 0 to 5% in ε33."], "phases": {"wurtzite": {"static_permittivity_33": {"r²SCAN+rVV10": 9.44, "r²SCAN": 9.58, "PBEsol": 10.52, "LDA": 9.81}, "static_permittivity_11": {"r²SCAN+rVV10": 8.62, "r²SCAN": 8.72, "PBEsol": 9.64, "LDA": 9.05}, "optical_permittivity_33": {"r²SCAN+rVV10": 4.25, "r²SCAN": 4.21, "PBEsol": 4.92, "LDA": 4.76}, "optical_permittivity_11": {"r²SCAN+rVV10": 4.18, "r²SCAN": 4.14, "PBEsol": 4.83, "LDA": 4.67}, "e33_C_per_m2": {"r²SCAN+rVV10": 1.28, "r²SCAN": 1.22, "PBEsol": 1.2, "LDA": 1.27}, "e31_C_per_m2": {"r²SCAN+rVV10": -0.65, "r²SCAN": -0.62, "PBEsol": -0.63, "LDA": -0.67}, "e15_C_per_m2": {"r²SCAN+rVV10": -0.51, "r²SCAN": -0.48, "PBEsol": -0.48, "LDA": -0.52}, "d33f_pm_per_V": {"r²SCAN+rVV10": 5.48, "r²SCAN": 5.25, "PBEsol": 5.29, "LDA": 5.09}, "e31f_C_per_m2": {"r²SCAN+rVV10": -1.3, "r²SCAN": -1.21, "PBEsol": -1.21, "LDA": -1.3}, "thickness_coupling_kt2_percent": {"r²SCAN+rVV10": 7.8, "r²SCAN": 7.0, "PBEsol": 6.4, "LDA": 6.9}, "C33_GPa": {"r²SCAN+rVV10": 235, "r²SCAN": 232, "PBEsol": 227, "LDA": 250}, "C11_GPa": {"r²SCAN+rVV10": 221, "r²SCAN": 219, "PBEsol": 212, "LDA": 230}, "C12_GPa": {"r²SCAN+rVV10": 133, "r²SCAN": 128, "PBEsol": 124, "LDA": 138}, "C13_GPa": {"r²SCAN+rVV10": 118, "r²SCAN": 113, "PBEsol": 110, "LDA": 123}, "C44_GPa": {"r²SCAN+rVV10": 41, "r²SCAN": 43, "PBEsol": 40, "LDA": 42}, "sound_speed_along_c_km_per_s": {"r²SCAN+rVV10": 6.69, "r²SCAN": 6.66, "PBEsol": 6.56, "LDA": 6.77}, "gap_eV": {"r²SCAN+rVV10": 1.47, "r²SCAN": 1.51, "PBEsol": 0.97, "LDA": 1.07, "HSE06": 2.81}, "lattice_constants_A": {"r²SCAN+rVV10": [3.178, 5.123], "r²SCAN": [3.188, 5.137], "PBEsol": [3.182, 5.14], "LDA": [3.141, 5.081]}, "what_explains_them_in_r²SCAN+rVV10": {"c_over_a": 1.612, "mean_u": 0.3795, "least_and_most_buckling_of_a_column_A": [0.58, 0.76], "volume_per_cation_site_A3": 22.41, "density_g_per_cm3": 5.683, "by_element": {"Zn": {"coordination": 4.0, "bond_A": 1.964, "bader_charge_e": 1.29, "born_charge_11_33_e": [2.07, 2.12], "shift_against_O_pm_per_MV_per_cm": 0.31, "shift_against_O_pm_per_percent_of_strain": 1.39}, "Be": {"coordination": 4.0, "bond_A": 1.689, "bader_charge_e": 1.77, "born_charge_11_33_e": [1.96, 1.99], "shift_against_O_pm_per_MV_per_cm": 0.22, "shift_against_O_pm_per_percent_of_strain": 0.19}, "O": {"coordination": 3.8, "bond_A": 1.921, "bader_charge_e": -1.33, "born_charge_11_33_e": [-2.06, -2.11]}}, "mean_stress_in_the_plane_GPa": 0.0, "effective_polar_frequency_11_33_per_cm": [422, 401], "ions'_part_of_the_permittivity_33": {"linear": 5.19, "between fields of ±1 MV/cm": 5.19}, "with_the_ions_clamped": {"e33_C_per_m2": -0.67, "C33_GPa": 326}, "ions'_part_of_e33_C_per_m2": {"linear": 1.96, "between strains of ±0.5%": 1.96}}}}, "changes": {"from": "ZnO with Be on 8.33% of the cation sites, stress-free", "the wurtzite phase's static permittivity along c": {"r²SCAN+rVV10": 0.0, "r²SCAN": -0.01, "PBEsol": 0.0, "LDA": 0.0, "methods_agree_on_the_sign": "too close to tell"}, "the wurtzite phase's e33, in C/m²": {"r²SCAN+rVV10": -0.01, "r²SCAN": 0.0, "PBEsol": 0.0, "LDA": 0.0, "methods_agree_on_the_sign": "too close to tell"}, "the wurtzite phase's d33 with its plane clamped, in pm/V": {"r²SCAN+rVV10": 0.0, "r²SCAN": 0.01, "PBEsol": 0.0, "LDA": -0.01, "methods_agree_on_the_sign": "too close to tell"}, "the wurtzite phase's thickness coupling kt², in %": {"r²SCAN+rVV10": 0.0, "r²SCAN": 0.0, "PBEsol": 0.0, "LDA": 0.0, "methods_agree_on_the_sign": "too close to tell"}, "the wurtzite phase's C33, in GPa": {"r²SCAN+rVV10": 1, "r²SCAN": 0, "PBEsol": 0, "LDA": 0, "methods_agree_on_the_sign": "too close to tell"}}, "r²SCAN+rVV10_structure_of_the_wurtzite_phase": {"cell_A": [[9.535, 0.0, 0.0], [0.0, 11.01, 0.0], [0.0, 0.0, 10.246]], "fractional_positions": {"Zn": "0.0008 0.9968 0.0007; 0.1689 0.2509 0.0019; 0.9982 0.1664 0.2479; 0.1730 0.4180 0.2590; 0.0064 0.9989 0.4996; 0.1750 0.2477 0.4976; 0.0000 0.1657 0.7515; 0.1762 0.4180 0.7408; 0.0014 0.4988 0.0006; 0.1704 0.7507 0.0016; 0.9958 0.6686 0.2485; 0.1717 0.9184 0.2594; 0.0091 0.5013 0.4999; 0.1769 0.7488 0.5001; 0.9993 0.6685 0.7528; 0.1741 0.9172 0.7430; 0.3344 0.0010 0.9988; 0.4976 0.2590 0.9928; 0.3394 0.1638 0.2556; 0.5002 0.4248 0.2545; 0.4919 0.2543 0.5043; 0.3379 0.1675 0.7431; 0.3358 0.4983 0.9910; 0.5007 0.7492 0.0090; 0.3387 0.6610 0.2572; 0.4999 0.9116 0.2569; 0.4967 0.7473 0.4920; 0.3394 0.6557 0.7437; 0.4960 0.9153 0.7445; 0.6638 0.0007 0.9995; 0.8326 0.2522 0.0004; 0.6640 0.1694 0.2494; 0.8279 0.4262 0.2510; 0.6579 0.0022 0.4997; 0.8338 0.2526 0.4996; 0.6617 0.1739 0.7492; 0.8261 0.4201 0.7489; 0.6573 0.5008 0.0010; 0.8277 0.7470 0.0078; 0.8283 0.9105 0.2513; 0.6556 0.5025 0.4990; 0.8283 0.7468 0.4945; 0.6616 0.6595 0.7489; 0.8296 0.9141 0.7494", "Be": "0.3356 0.9990 0.5026; 0.4987 0.4176 0.7415; 0.3393 0.4953 0.5054; 0.6643 0.6660 0.2526", "O": "0.9993 0.9945 0.1941; 0.1708 0.2496 0.1949; 0.0025 0.1685 0.4393; 0.1919 0.4237 0.4530; 0.9996 0.9971 0.6908; 0.1666 0.2484 0.6880; 0.0001 0.1660 0.9439; 0.1665 0.4161 0.9331; 0.0042 0.4989 0.1933; 0.1714 0.7499 0.1956; 0.0043 0.6708 0.4398; 0.1907 0.9241 0.4515; 0.0000 0.4998 0.6914; 0.1711 0.7459 0.6913; 0.9989 0.6689 0.9453; 0.1687 0.9169 0.9350; 0.3373 0.9979 0.1882; 0.4990 0.2582 0.1864; 0.3373 0.1441 0.4480; 0.4776 0.4240 0.4442; 0.3363 0.0031 0.6659; 0.4989 0.2726 0.6956; 0.3343 0.1669 0.9347; 0.4988 0.4205 0.9083; 0.3336 0.4997 0.1806; 0.5183 0.7394 0.2027; 0.3347 0.6401 0.4504; 0.4781 0.9230 0.4487; 0.3548 0.4883 0.6731; 0.5010 0.7487 0.6823; 0.3362 0.6675 0.9361; 0.4989 0.9136 0.9366; 0.6636 0.0003 0.1922; 0.8316 0.2563 0.1924; 0.6613 0.1722 0.4412; 0.8320 0.4234 0.4434; 0.6641 0.0047 0.6911; 0.8338 0.2515 0.6906; 0.6645 0.1686 0.9409; 0.8287 0.4205 0.9418; 0.6626 0.5221 0.1955; 0.8101 0.7376 0.2006; 0.6632 0.6660 0.4165; 0.8311 0.9191 0.4429; 0.6441 0.4891 0.6910; 0.8283 0.7452 0.6862; 0.6638 0.6666 0.9376; 0.8315 0.9138 0.9423"}}, "run_times": ["one phase's search with PET-MAD, and its r²SCAN+rVV10 relaxations in our DFT code, 2 runs (96 atoms): 80 to 109 s each on 8 vCPUs (AMD EPYC).", "one phase's r²SCAN+rVV10 relaxations in our DFT code as a clamped film, with starts and steps from PET-MAD (96 atoms): 70 s on 8 vCPUs (AMD EPYC).", "r²SCAN+rVV10 relaxations and responses to fields and strains, for 1 phase, in our DFT code (96 atoms): 100 s on one H100.", "the phases relaxed again in r²SCAN, in our DFT code, with steps from PET-MAD (96 atoms): 90 s on 8 vCPUs (Intel Xeon).", "r²SCAN relaxations and responses to fields and strains, for 1 phase, in our DFT code (96 atoms): 67 s on one H100.", "the phases relaxed again in PBEsol, in our DFT code, with steps from PET-MAD (96 atoms): 92 s on 8 vCPUs (Intel Xeon).", "PBEsol relaxations and responses to fields and strains, for 1 phase, in our DFT code (96 atoms): 60 s on one H100.", "the phases relaxed again in LDA, in our DFT code, with steps from PET-MAD (96 atoms): 74 s on 8 vCPUs (AMD EPYC).", "LDA relaxations and responses to fields and strains, for 1 phase, in our DFT code (96 atoms): 56 s on one H100.", "HSE06 single points in our DFT code, with a search for lower electronic states (96 atoms): 12 s on one H100."]}